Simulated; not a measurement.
{"formula": "MgTi2O2(PO4)2", "space_group": "P2_1/c", "property": "Raman spectrum", "method": {"name": "harmonic modes at Γ, from force constants, Born charges and Raman tensors by perturbation theory in r²SCAN, with Placzek's formula for a powder's areas at 532 nm and 300 K, off resonance", "program": "The DFT code, with our own scripts for the modes, their symmetries and their areas", "known_error": "In our tests on 40 insulators, half of 110 measured Raman lines were met within 1.4%, and nine in ten within 7%; the line of largest area was the one that is measured strongest in 8 of 10 crystals (whose spectra we took from memory), and no efficiency was set against a measured one."}, "notes": ["Strongest means of largest area. Widths aren't calculated, and a narrow line may stand taller.", "Only a few kinds of bond are examined in naming a mode's motion, so it may also stretch others.", "The remaining notes are on the crystal's structure and ground state.", "In a wide-gap oxide of Ti, V, Nb, Ta, Mo or W, the gap in r²SCAN is typically 0 to 15% below the measured edge of absorption, by our tests."], "values": {"lines_allowed_by_symmetry": 42, "strongest_line_cm-1": 698, "strongest_line_percent_of_area": 47, "strongest_line_efficiency_1e-9_per_cm_per_sr": 970, "total_efficiency_1e-9_per_cm_per_sr": 2100, "lines": [{"frequency_cm-1": 111, "symmetry": "Bg", "area_percent_of_strongest": "<1", "kinetic_energy_and_motion": "O 91%; turns PO₄ groups"}, {"frequency_cm-1": 129, "symmetry": "Ag", "area_percent_of_strongest": 10, "kinetic_energy_and_motion": "O 79%; turns PO₄ groups"}, {"frequency_cm-1": 153, "symmetry": "Ag", "area_percent_of_strongest": "<1", "kinetic_energy_and_motion": "O 60%, Ti 22%, P 18%"}, {"frequency_cm-1": 154, "symmetry": "Bg", "area_percent_of_strongest": "<1", "kinetic_energy_and_motion": "O 69%, Ti 17%"}, {"frequency_cm-1": 154, "symmetry": "Ag", "area_percent_of_strongest": "<1", "kinetic_energy_and_motion": "O 63%, Ti 28%"}, {"frequency_cm-1": 187, "symmetry": "Bg", "area_percent_of_strongest": 2, "kinetic_energy_and_motion": "O 74%, Ti 18%"}, {"frequency_cm-1": 189, "symmetry": "Ag", "area_percent_of_strongest": 1, "kinetic_energy_and_motion": "Ti 47%, O 44%"}, {"frequency_cm-1": 211, "symmetry": "Bg", "area_percent_of_strongest": "<1", "kinetic_energy_and_motion": "O 68%, P 16%, Ti 16%"}, {"frequency_cm-1": 216, "symmetry": "Ag", "area_percent_of_strongest": 1, "kinetic_energy_and_motion": "O 73%, P 18%; shifts PO₄ groups"}, {"frequency_cm-1": 226, "symmetry": "Bg", "area_percent_of_strongest": "<1", "kinetic_energy_and_motion": "O 70%, Ti 25%"}, {"frequency_cm-1": 248, "symmetry": "Ag", "area_percent_of_strongest": 10, "kinetic_energy_and_motion": "O 50%, Ti 48%"}, {"frequency_cm-1": 273, "symmetry": "Bg", "area_percent_of_strongest": "<1", "kinetic_energy_and_motion": "O 75%, P 17%"}, {"frequency_cm-1": 273, "symmetry": "Ag", "area_percent_of_strongest": 28, "kinetic_energy_and_motion": "O 82%, Ti 17%"}, {"frequency_cm-1": 289, "symmetry": "Bg", "area_percent_of_strongest": 2, "kinetic_energy_and_motion": "O 57%, Ti 39%"}, {"frequency_cm-1": 314, "symmetry": "Ag", "area_percent_of_strongest": 1, "kinetic_energy_and_motion": "O 67%, P 22%; shifts PO₄ groups"}, {"frequency_cm-1": 327, "symmetry": "Bg", "area_percent_of_strongest": 1, "kinetic_energy_and_motion": "O 70%, Ti 21%"}, {"frequency_cm-1": 345, "symmetry": "Ag", "area_percent_of_strongest": 6, "kinetic_energy_and_motion": "O 87%"}, {"frequency_cm-1": 346, "symmetry": "Bg", "area_percent_of_strongest": "<1", "kinetic_energy_and_motion": "O 68%, Ti 29%"}, {"frequency_cm-1": 361, "symmetry": "Ag", "area_percent_of_strongest": 2, "kinetic_energy_and_motion": "O 82%"}, {"frequency_cm-1": 375, "symmetry": "Ag", "area_percent_of_strongest": 10, "kinetic_energy_and_motion": "O 63%, Ti 34%"}, {"frequency_cm-1": 385, "symmetry": "Bg", "area_percent_of_strongest": "<1", "kinetic_energy_and_motion": "O 92%"}, {"frequency_cm-1": 398, "symmetry": "Bg", "area_percent_of_strongest": 1, "kinetic_energy_and_motion": "O 69%, Ti 25%"}, {"frequency_cm-1": 402, "symmetry": "Ag", "area_percent_of_strongest": 1, "kinetic_energy_and_motion": "O 96%; bends PO₄ groups"}, {"frequency_cm-1": 429, "symmetry": "Bg", "area_percent_of_strongest": "<1", "kinetic_energy_and_motion": "O 63%, Ti 36%"}, {"frequency_cm-1": 448, "symmetry": "Ag", "area_percent_of_strongest": 3, "kinetic_energy_and_motion": "O 94%; bends PO₄ groups"}, {"frequency_cm-1": 483, "symmetry": "Bg", "area_percent_of_strongest": 1, "kinetic_energy_and_motion": "O 74%, Ti 18%; bends PO₄ groups"}, {"frequency_cm-1": 576, "symmetry": "Bg", "area_percent_of_strongest": "<1", "kinetic_energy_and_motion": "O 69%, P 31%; bends PO₄ groups"}, {"frequency_cm-1": 581, "symmetry": "Ag", "area_percent_of_strongest": 3, "kinetic_energy_and_motion": "O 74%, P 22%; bends PO₄ groups"}, {"frequency_cm-1": 616, "symmetry": "Ag", "area_percent_of_strongest": "<1", "kinetic_energy_and_motion": "O 61%, P 28%; bends PO₄ groups"}, {"frequency_cm-1": 620, "symmetry": "Bg", "area_percent_of_strongest": "<1", "kinetic_energy_and_motion": "O 72%, P 25%; bends PO₄ groups"}, {"frequency_cm-1": 632, "symmetry": "Ag", "area_percent_of_strongest": "<1", "kinetic_energy_and_motion": "O 59%, P 28%; bends PO₄ groups"}, {"frequency_cm-1": 639, "symmetry": "Bg", "area_percent_of_strongest": "<1", "kinetic_energy_and_motion": "O 59%, P 31%; bends PO₄ groups"}, {"frequency_cm-1": 698, "symmetry": "Ag", "area_percent_of_strongest": 100, "kinetic_energy_and_motion": "O 83%; stretches Ti–O"}, {"frequency_cm-1": 848, "symmetry": "Bg", "area_percent_of_strongest": 2, "kinetic_energy_and_motion": "O 71%, Ti 24%; stretches Ti–O"}, {"frequency_cm-1": 990, "symmetry": "Ag", "area_percent_of_strongest": 4, "kinetic_energy_and_motion": "O 62%, P 37%; stretches P–O antisymmetrically"}, {"frequency_cm-1": 1000, "symmetry": "Bg", "area_percent_of_strongest": 4, "kinetic_energy_and_motion": "O 68%, P 31%; stretches P–O antisymmetrically"}, {"frequency_cm-1": 1009, "symmetry": "Ag", "area_percent_of_strongest": 7, "kinetic_energy_and_motion": "O 64%, P 36%; stretches P–O antisymmetrically"}, {"frequency_cm-1": 1043, "symmetry": "Bg", "area_percent_of_strongest": "<1", "kinetic_energy_and_motion": "O 79%, P 20%; stretches P–O"}, {"frequency_cm-1": 1057, "symmetry": "Ag", "area_percent_of_strongest": 4, "kinetic_energy_and_motion": "O 71%, P 28%; stretches P–O"}, {"frequency_cm-1": 1072, "symmetry": "Ag", "area_percent_of_strongest": 2, "kinetic_energy_and_motion": "O 87%; stretches P–O"}, {"frequency_cm-1": 1076, "symmetry": "Bg", "area_percent_of_strongest": "<1", "kinetic_energy_and_motion": "O 74%, P 24%; stretches P–O"}, {"frequency_cm-1": 1133, "symmetry": "Bg", "area_percent_of_strongest": "<1", "kinetic_energy_and_motion": "O 68%, P 31%; stretches P–O antisymmetrically"}], "optical_modes_by_where_symmetry_allows_them": {"Raman": "21Ag + 21Bg", "infrared": "23Au + 22Bu"}, "mean_electronic_permittivity": 3.59}, "structure": {"cell": {"a": 7.36, "b": 7.404, "c": 7.323, "beta": 119.47}, "sites": [["Mg", "2a", 0, 0, 0], ["Ti", "4e", 0.2665, 0.2225, 0.793], ["P", "4e", 0.2444, 0.6216, 0.9947], ["O", "4e", 0.0593, 0.7481, 0.4134], ["O", "4e", 0.2139, 0.0034, 0.3136], ["O", "4e", 0.2313, 0.1607, 1.0015], ["O", "4e", 0.2592, 0.5083, 0.1768], ["O", "4e", 0.443, 0.7336, 0.0716]], "relaxed_in": "r²SCAN", "starting_structure": "a calculated one from the Materials Project"}, "ground_state": {"method": "r²SCAN", "program": "dft", "energy_above_hull_meV_per_atom": 0, "magnetic_order": "none"}, "notes_on_the_results": {"notes": ["In the vibration at 698 cm⁻¹, with the largest move of an atom taken as 0.1 Å, the first-order changes of length include 0.00 to +0.12 Å for Ti–O (1.73 to 1.90 Å long, and changing most at 1.73), −0.07 to 0.00 Å for Mg–O (2.05 to 2.07 Å long, and changing most at 2.07) and −0.01 to +0.02 Å for Mg–Ti (2.92 to 3.43 Å long).", "For the three strongest lines, the sites with at least 15% of the kinetic energy are: O3 (80%) in the Ag line at 698 cm⁻¹; O3 (63%) and Ti (17%) in the Ag line at 273 cm⁻¹; Ti (34%) and O1 (27%) in the Ag line at 375 cm⁻¹. An element's sites are numbered in the structure's order.", "A separate calculation of its harmonic spectrum, by frozen waves, found no imaginary mode at its own wavevectors."]}, "run_times": {"this_property": ["r²SCAN DFPT Γ-point phonons, permittivity and Born charges with their ground state (30 atoms, 36 k-points, further k-points of its own for the field's response): 82 s on 16 vCPUs (AMD EPYC).", "r²SCAN DFPT Raman tensors and χ⁽²⁾ with their ground state (30 atoms, 3×3×3 k-mesh, further k-points of its own for the field's response): 92 s on 16 vCPUs (AMD EPYC).", "Together these used 46 vCPU-minutes."]}}